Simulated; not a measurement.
{"material": "amorphous AlGaO₃ on monolayer WS₂", "family": "amorphous insulators on monolayer channels", "design": {"channel": "WS2", "host": "Al", "guest": "Ga", "share": 0.5, "nitrogen": 0}, "what": "one periodic stack of amorphous AlGaO₃ and monolayer WS₂, with two interfaces", "formula": "Al27Ga27W12H8O85S24", "method": "A stack is periodic, with one perfect trigonal prismatic sheet of 12 formula units between the two faces of a film of the insulator. The film was melted and quenched alone by the learned potential PET-MAD, with every mass set to 25 u, and four hydrogens on each face, which extra anions balance (two H₂O in an oxide). Restraints kept it within 21 Å, the anions apart, and each hydrogen on an anion near its face. That potential, with D3's dispersion, laid the sheet on the film and set the stack's height. Then r²SCAN+rVV10 relaxed its atoms for up to about eight steps at Γ, and r²SCAN at one other k-point lined up the sheet and the film's middle by the potentials at their atoms. The insulator's edges are medians over 6 cells of the glass alone, which PET-MAD quenched and r²SCAN relaxed. They are from PBE0 with 1/ε∞ of exact exchange, in one snapshot of PET-MAD's zero-point and 300 K vibrations. The sheet is cut from the 2H crystal, as r²SCAN+rVV10 relaxes that. Its edges are the free sheet's in HSE06, each moved as spin–orbit coupling moves r²SCAN's. The code is our DFT code, but for the crystal, the spin–orbit shifts and the glass's ε∞, which are VASP's.", "check_against_measurements": {"summary": "This method failed its check, against 20 barriers for holes by photoemission on MoS₂ and WS₂ of one or more layers. A change of insulator was 1.31 eV off (root mean square), where 0.5 was allowed and predicting no change gives 1.28. The values were 1.0 eV off, and the worst, one each of TiO₂ and ZnO, 2.5 eV. Three changes of channel on silica were 0.95 eV off, against 0.57. Six conduction edges by internal photoemission were from 0.4 eV too low to 1.4 eV too high. These figures are from before hydrogen was tethered to the anions in the melt. The channel's gap, which the barrier for electrons subtracts, is unchecked, as are the density, the permittivity and the bonds.", "properties": {}}, "caveats": ["The barriers rest on the dipoles of the film's faces, which the potential and the assumed amount of hydrogen set, and the standard errors leave that out. The potential feels no long-range field, and nothing keeps a film unpolarised. So a stack's barriers are for the film's middle, between faces whose own can differ by 2 eV. An insulator that is grown on a sheet may meet it quite differently, and its screening of the sheet's gap isn't included.", "A stack has a gap if r²SCAN gives it over 0.3 eV at its one k-point. The others are averaged in, and the mean is unsound if they are the majority.", "By our own rule, a cell is partly crystallised if its cations' strongest Bragg peak is over half a perfect crystal's. Glassy ones have 0.15 to 0.4 of it, and some lie between.", "The hybrid's gaps of these glasses can miss those of real films by about 2 eV either way. Silica's is 9.9 eV against a measured 8.9 (Afanas'ev and Stesmans, 2000).", "The quick quench leaves defects in some films, such as molecules of water, or silicon with under four anions."], "against_photoemission": "This very pair wasn't compared. In the check's Al₂O₃ on monolayer WS₂, the barrier for holes is 0.32 eV above one group's measured value. This design may miss by another amount.", "this_stack": {"electron_barrier_ev": 0.808, "hole_barrier_ev": 2.931, "r2scan_gap_at_one_k_point_ev": 2.384}, "mean_of_all_stacks": {"electron_barrier_ev": 0.627, "hole_barrier_ev": 3.11, "percent_with_a_gap": 100.0}, "partly_crystallised": false, "strongest_bragg_peak_of_the_cations": 0.242, "closest_pair_across_without_hydrogen": {"atoms": "S–O", "angstrom": 2.75}, "hydrogens_on_no_anion": 0, "oxygens_with_two_or_more_hydrogens": 0, "quench_ps": 15.3, "structure_from_learned_potential": {"lattice_angstrom": [[10.97, 0.0, 0.0], [-5.485, 9.5, 0.0], [0.0, 0.0, 23.365]], "sites_fractional": [["W", 0.1466, 0.6846, 0.0667], ["S", 0.8116, 0.3502, 0.9995], ["S", 0.8095, 0.3497, 0.1324], ["W", 0.3113, 0.0176, 0.0675], ["S", 0.9795, 0.6853, 0.0], ["S", 0.9793, 0.6836, 0.1325], ["W", 0.1454, 0.1846, 0.0676], ["S", 0.812, 0.8541, 0.0016], ["S", 0.8128, 0.852, 0.1345], ["W", 0.3128, 0.5181, 0.0666], ["S", 0.9787, 0.1838, 0.0004], ["S", 0.9802, 0.1868, 0.1347], ["W", 0.4782, 0.8509, 0.0674], ["S", 0.1452, 0.5174, 0.9999], ["S", 0.1458, 0.5178, 0.1332], ["W", 0.4779, 0.3516, 0.067], ["S", 0.1443, 0.0175, 0.0004], ["S", 0.145, 0.0177, 0.1345], ["W", 0.6457, 0.6855, 0.0673], ["S", 0.311, 0.3501, 1.0], ["S", 0.3121, 0.3523, 0.1338], ["W", 0.8127, 0.0194, 0.0683], ["S", 0.4801, 0.6856, 0.0001], ["S", 0.4786, 0.6843, 0.1343], ["W", 0.6435, 0.1839, 0.0668], ["S", 0.3123, 0.8518, 0.0], ["S", 0.3118, 0.8512, 0.1339], ["W", 0.8116, 0.5172, 0.0662], ["S", 0.4764, 0.1848, 0.0006], ["S", 0.4782, 0.1853, 0.1341], ["W", 0.9787, 0.8516, 0.0671], ["S", 0.6457, 0.5191, 0.9999], ["S", 0.6458, 0.5178, 0.1335], ["W", 0.9784, 0.3504, 0.0669], ["S", 0.6459, 0.017, 0.001], ["S", 0.6442, 0.019, 0.1346], ["Ga", 0.7634, 0.5352, 0.7399], ["O", 0.6764, 0.7613, 0.6793], ["O", 0.2262, 0.3592, 0.3485], ["O", 0.3838, 0.6344, 0.7227], ["O", 0.8665, 0.3327, 0.6261], ["O", 0.5998, 0.0599, 0.6666], ["Ga", 0.5116, 0.581, 0.6908], ["O", 0.4217, 0.7719, 0.6079], ["O", 0.8276, 0.6867, 0.2439], ["Al", 0.9852, 0.6298, 0.5863], ["O", 0.8288, 0.7454, 0.3452], ["O", 0.2138, 0.9924, 0.4757], ["O", 0.5834, 0.5057, 0.7465], ["O", 0.8293, 0.8344, 0.785], ["Al", 0.09, 0.0452, 0.4678], ["O", 0.8109, 0.6131, 0.6036], ["O", 0.8108, 0.8478, 0.5666], ["Ga", 0.2858, 0.7365, 0.4275], ["O", 0.1404, 0.1013, 0.7374], ["Ga", 0.7659, 0.1002, 0.3443], ["Ga", 0.4264, 0.1566, 0.6167], ["O", 0.0294, 0.1026, 0.5269], ["Al", 0.2643, 0.9056, 0.5277], ["Ga", 0.3736, 0.5413, 0.352], ["Al", 0.9909, 0.7673, 0.2856], ["O", 0.1993, 0.221, 0.4505], ["Al", 0.2821, 0.3546, 0.622], ["Al", 0.0143, 0.1146, 0.6961], ["O", 0.2531, 0.5108, 0.6283], ["O", 0.5456, 0.6359, 0.3131], ["O", 0.1483, 0.7674, 0.252], ["O", 0.5013, 0.4881, 0.6246], ["Al", 0.9503, 0.7743, 0.7736], ["Ga", 0.5857, 0.0523, 0.4616], ["O", 0.3906, 0.4746, 0.4275], ["Al", 0.1746, 0.0767, 0.8129], ["Ga", 0.5337, 0.5408, 0.4756], ["O", 0.7053, 0.2059, 0.3092], ["Ga", 0.3166, 0.8899, 0.2906], ["O", 0.0633, 0.3553, 0.4496], ["O", 0.5133, 0.0785, 0.7881], ["O", 0.5851, 0.8742, 0.768], ["O", 0.0492, 0.1033, 0.8458], ["O", 0.1115, 0.7941, 0.5625], ["O", 0.683, 0.7223, 0.4504], ["Al", 0.839, 0.7457, 0.4207], ["O", 0.2672, 0.1189, 0.3677], ["O", 0.1362, 0.5878, 0.7823], ["Ga", 0.5731, 0.8221, 0.3422], ["Ga", 0.7464, 0.809, 0.8581], ["O", 0.274, 0.8636, 0.3682], ["O", 0.9562, 0.9298, 0.4214], ["Ga", 0.4756, 0.4497, 0.8154], ["O", 0.3717, 0.9017, 0.4693], ["Al", 0.7386, 0.89, 0.7365], ["O", 0.0984, 0.6019, 0.4291], ["Al", 0.4686, 0.175, 0.8398], ["Ga", 0.4415, 0.6917, 0.8038], ["O", 0.5032, 0.3716, 0.3697], ["Al", 0.9181, 0.0328, 0.5865], ["Ga", 0.6092, 0.2885, 0.3619], ["O", 0.7403, 0.9794, 0.8618], ["O", 0.5071, 0.1373, 0.4148], ["O", 0.2511, 0.625, 0.51], ["Ga", 0.9527, 0.4299, 0.7761], ["O", 0.8622, 0.6096, 0.4393], ["Ga", 0.6713, 0.814, 0.5161], ["O", 0.9485, 0.4544, 0.2316], ["O", 0.8488, 0.7514, 0.8986], ["O", 0.4746, 0.863, 0.2808], ["O", 0.3678, 0.2351, 0.7916], ["O", 0.3116, 0.8374, 0.716], ["Al", 0.6354, 0.4734, 0.5897], ["O", 0.5599, 0.1074, 0.8863], ["Al", 0.0612, 0.324, 0.3759], ["O", 0.8844, 0.5999, 0.8015], ["O", 0.8998, 0.2905, 0.828], ["O", 0.2934, 0.0755, 0.8705], ["Al", 0.0538, 0.4011, 0.6373], ["O", 0.8898, 0.7097, 0.7023], ["Al", 0.3253, 0.2971, 0.3948], ["Al", 0.464, 0.0066, 0.7196], ["Ga", 0.7586, 0.4199, 0.4813], ["O", 0.3573, 0.058, 0.2657], ["O", 0.0824, 0.5903, 0.6387], ["Ga", 0.5727, 0.9758, 0.8351], ["O", 0.7139, 0.2268, 0.5064], ["Al", 0.8431, 0.2516, 0.5582], ["O", 0.7784, 0.3695, 0.4074], ["O", 0.9833, 0.6305, 0.327], ["O", 0.072, 0.2346, 0.637], ["O", 0.1274, 0.8803, 0.7959], ["Al", 0.2354, 0.0996, 0.2916], ["Ga", 0.0938, 0.5801, 0.275], ["O", 0.3154, 0.3745, 0.7039], ["Ga", 0.6856, 0.5883, 0.3055], ["O", 0.6162, 0.4476, 0.5134], ["Al", 0.8281, 0.774, 0.6397], ["O", 0.2907, 0.1985, 0.6288], ["O", 0.9503, 0.1464, 0.3582], ["O", 0.9814, 0.4102, 0.34], ["O", 0.6098, 0.3105, 0.6174], ["O", 0.3234, 0.4814, 0.8156], ["O", 0.2324, 0.2275, 0.2503], ["Al", 0.8346, 0.3787, 0.2879], ["Al", 0.0758, 0.4979, 0.4935], ["O", 0.9411, 0.9615, 0.6525], ["O", 0.2916, 0.3971, 0.5463], ["O", 0.644, 0.9832, 0.3994], ["O", 0.412, 0.7103, 0.3853], ["Ga", 0.5619, 0.9615, 0.5926], ["O", 0.5677, 0.6552, 0.8441], ["O", 0.5561, 0.3634, 0.8609], ["O", 0.9254, 0.5009, 0.5279], ["Ga", 0.2254, 0.7786, 0.7903], ["Al", 0.1366, 0.2912, 0.5058], ["Ga", 0.9207, 0.9613, 0.3417], ["O", 0.7762, 0.3752, 0.7319], ["Ga", 0.9094, 0.132, 0.8227], ["O", 0.5187, 0.6437, 0.5352], ["Al", 0.3498, 0.5949, 0.5609], ["Al", 0.3161, 0.2111, 0.7136], ["O", 0.0486, 0.3755, 0.7179], ["O", 0.8665, 0.0737, 0.7404], ["O", 0.0328, 0.3534, 0.5504], ["O", 0.2618, 0.579, 0.2849], ["O", 0.7074, 0.4329, 0.3001], ["Al", 0.3209, 0.0152, 0.4114], ["O", 0.4162, 0.0169, 0.5724], ["O", 0.7498, 0.9357, 0.3089], ["O", 0.3791, 0.8062, 0.8381], ["O", 0.5987, 0.9314, 0.5162], ["Ga", 0.2776, 0.693, 0.6625], ["O", 0.4149, 0.1277, 0.6961], ["Ga", 0.7109, 0.2596, 0.669], ["O", 0.7867, 0.0813, 0.5868], ["O", 0.0532, 0.9502, 0.2956], ["Ga", 0.2254, 0.4564, 0.7483], ["Al", 0.9406, 0.5365, 0.3907], ["H", 0.2149, 0.2948, 0.2693], ["H", 0.5395, 0.9291, 0.2531], ["H", 0.8199, 0.6272, 0.212], ["H", 0.3334, 0.6439, 0.2588], ["H", 0.5908, 0.1204, 0.9255], ["H", 0.8532, 0.6792, 0.876], ["H", 0.6228, 0.4129, 0.8912], ["H", 0.2637, 0.0072, 0.9008]]}, "structure_after_r2scan": {"lattice_angstrom": [[10.97, 0.0, 0.0], [-5.485, 9.5, 0.0], [0.0, 0.0, 23.365]], "sites_fractional": [["W", 0.1332, 0.6843, 0.0646], ["S", 0.7978, 0.3501, 0.9969], ["S", 0.7961, 0.3491, 0.1307], ["W", 0.298, 0.018, 0.0652], ["S", 0.9667, 0.6848, 0.9979], ["S", 0.9667, 0.6836, 0.1308], ["W", 0.1323, 0.185, 0.0651], ["S", 0.7984, 0.8542, 0.9991], ["S", 0.7988, 0.8513, 0.1327], ["W", 0.2988, 0.5178, 0.0639], ["S", 0.9648, 0.1837, 0.998], ["S", 0.967, 0.1868, 0.1329], ["W", 0.4653, 0.851, 0.065], ["S", 0.1315, 0.5174, 0.997], ["S", 0.133, 0.5176, 0.1315], ["W", 0.4645, 0.3513, 0.0646], ["S", 0.1308, 0.0175, 0.9979], ["S", 0.1317, 0.0179, 0.1326], ["W", 0.6321, 0.6855, 0.065], ["S", 0.298, 0.3504, 0.9969], ["S", 0.299, 0.3528, 0.1315], ["W", 0.7993, 0.019, 0.0663], ["S", 0.4661, 0.6854, 0.9973], ["S", 0.4644, 0.6837, 0.132], ["W", 0.6303, 0.1837, 0.0645], ["S", 0.2993, 0.852, 0.9975], ["S", 0.2992, 0.8514, 0.132], ["W", 0.7986, 0.5171, 0.0642], ["S", 0.4636, 0.1846, 0.998], ["S", 0.4646, 0.1851, 0.1322], ["W", 0.9652, 0.8512, 0.0649], ["S", 0.6321, 0.5188, 0.9974], ["S", 0.6318, 0.5175, 0.1316], ["W", 0.965, 0.3511, 0.0647], ["S", 0.6334, 0.0165, 0.9988], ["S", 0.6307, 0.0183, 0.1328], ["Ga", 0.7655, 0.5313, 0.7375], ["O", 0.6817, 0.7596, 0.6802], ["O", 0.225, 0.3569, 0.3471], ["O", 0.3888, 0.6348, 0.7241], ["O", 0.8691, 0.3298, 0.6268], ["O", 0.6018, 0.0568, 0.6662], ["Ga", 0.5136, 0.5801, 0.6917], ["O", 0.4315, 0.7684, 0.6078], ["O", 0.83, 0.6868, 0.2434], ["Al", 0.9908, 0.6318, 0.5866], ["O", 0.8343, 0.7536, 0.3435], ["O", 0.2202, 0.9974, 0.4759], ["O", 0.5887, 0.5074, 0.7477], ["O", 0.8349, 0.829, 0.7851], ["Al", 0.0903, 0.0424, 0.4688], ["O", 0.815, 0.6108, 0.6044], ["O", 0.8005, 0.8335, 0.5655], ["Ga", 0.288, 0.7385, 0.4298], ["O", 0.1457, 0.0945, 0.7361], ["Ga", 0.765, 0.1026, 0.3432], ["Ga", 0.431, 0.1584, 0.6165], ["O", 0.0254, 0.0963, 0.5273], ["Al", 0.2689, 0.9087, 0.5284], ["Ga", 0.3635, 0.5453, 0.3516], ["Al", 0.9919, 0.7698, 0.2881], ["O", 0.1943, 0.2176, 0.4508], ["Al", 0.2787, 0.3501, 0.6241], ["Al", 0.0199, 0.1076, 0.6942], ["O", 0.2573, 0.5105, 0.6283], ["O", 0.5441, 0.6351, 0.3162], ["O", 0.145, 0.7632, 0.2558], ["O", 0.5047, 0.4896, 0.6253], ["Al", 0.9559, 0.7681, 0.7749], ["Ga", 0.5904, 0.0479, 0.4627], ["O", 0.374, 0.4828, 0.4277], ["Al", 0.1797, 0.073, 0.8124], ["Ga", 0.5373, 0.5245, 0.4643], ["O", 0.7036, 0.2126, 0.3135], ["Ga", 0.3149, 0.888, 0.2926], ["O", 0.0608, 0.3524, 0.4499], ["O", 0.5128, 0.0724, 0.7874], ["O", 0.5934, 0.8705, 0.7699], ["O", 0.0573, 0.1071, 0.8437], ["O", 0.1144, 0.7971, 0.5624], ["O", 0.6796, 0.7179, 0.4445], ["Al", 0.8418, 0.7485, 0.4193], ["O", 0.2903, 0.1381, 0.3666], ["O", 0.1479, 0.5882, 0.7885], ["Ga", 0.5759, 0.8238, 0.343], ["Ga", 0.7577, 0.8153, 0.8586], ["O", 0.2686, 0.8666, 0.3701], ["O", 0.9592, 0.9318, 0.4211], ["Ga", 0.4836, 0.4512, 0.8171], ["O", 0.3763, 0.9029, 0.471], ["Al", 0.7449, 0.8866, 0.7375], ["O", 0.1027, 0.6019, 0.4297], ["Al", 0.4738, 0.1737, 0.8387], ["Ga", 0.4505, 0.6912, 0.8063], ["O", 0.5179, 0.3839, 0.4024], ["Al", 0.9068, 0.0149, 0.5835], ["Ga", 0.613, 0.2973, 0.372], ["O", 0.7503, 0.9845, 0.8614], ["O", 0.5129, 0.1339, 0.4161], ["O", 0.2532, 0.6229, 0.5117], ["Ga", 0.9583, 0.4396, 0.7788], ["O", 0.8677, 0.6157, 0.4402], ["Ga", 0.6614, 0.7963, 0.5131], ["O", 0.9316, 0.4563, 0.233], ["O", 0.879, 0.7772, 0.8964], ["O", 0.4727, 0.8615, 0.2819], ["O", 0.3717, 0.2328, 0.7918], ["O", 0.3159, 0.8352, 0.7156], ["Al", 0.6372, 0.4748, 0.5894], ["O", 0.5699, 0.1127, 0.8859], ["Al", 0.0612, 0.3244, 0.3758], ["O", 0.8949, 0.5894, 0.7979], ["O", 0.9021, 0.291, 0.8271], ["O", 0.2992, 0.0705, 0.8695], ["Al", 0.0567, 0.4019, 0.6396], ["O", 0.894, 0.7078, 0.7028], ["Al", 0.3244, 0.3053, 0.3987], ["Al", 0.4653, 0.0054, 0.7183], ["Ga", 0.7643, 0.4206, 0.4848], ["O", 0.3579, 0.0544, 0.2649], ["O", 0.0878, 0.5918, 0.6384], ["Ga", 0.5804, 0.9775, 0.8348], ["O", 0.7175, 0.2227, 0.5079], ["Al", 0.8456, 0.2464, 0.5597], ["O", 0.7883, 0.3731, 0.411], ["O", 0.967, 0.6211, 0.327], ["O", 0.0792, 0.24, 0.6408], ["O", 0.1333, 0.8763, 0.7958], ["Al", 0.2432, 0.1043, 0.2913], ["Ga", 0.0858, 0.5728, 0.2752], ["O", 0.3187, 0.3743, 0.7055], ["Ga", 0.6897, 0.6003, 0.3032], ["O", 0.6233, 0.4481, 0.5144], ["Al", 0.83, 0.7687, 0.6402], ["O", 0.2935, 0.1973, 0.6299], ["O", 0.9489, 0.1478, 0.3581], ["O", 0.9855, 0.4144, 0.3398], ["O", 0.6139, 0.3115, 0.6169], ["O", 0.3326, 0.483, 0.8169], ["O", 0.2467, 0.2348, 0.2499], ["Al", 0.8253, 0.3868, 0.2921], ["Al", 0.0788, 0.4965, 0.4941], ["O", 0.9463, 0.9574, 0.6487], ["O", 0.2868, 0.3864, 0.5478], ["O", 0.6491, 0.9826, 0.3995], ["O", 0.4088, 0.7177, 0.3828], ["Ga", 0.5662, 0.9569, 0.5927], ["O", 0.5796, 0.6564, 0.8466], ["O", 0.5625, 0.3616, 0.8605], ["O", 0.9321, 0.5038, 0.5285], ["Ga", 0.2355, 0.7787, 0.7916], ["Al", 0.1325, 0.2865, 0.5068], ["Ga", 0.9224, 0.9664, 0.341], ["O", 0.7735, 0.3694, 0.7319], ["Ga", 0.9174, 0.1358, 0.8212], ["O", 0.5155, 0.624, 0.5291], ["Al", 0.353, 0.5834, 0.559], ["Al", 0.3214, 0.2119, 0.7142], ["O", 0.0536, 0.3868, 0.7196], ["O", 0.874, 0.0696, 0.7393], ["O", 0.0333, 0.3502, 0.551], ["O", 0.2581, 0.577, 0.2836], ["O", 0.6863, 0.4307, 0.3078], ["Al", 0.3269, 0.0217, 0.4117], ["O", 0.4198, 0.0154, 0.5737], ["O", 0.7504, 0.9386, 0.3074], ["O", 0.39, 0.8086, 0.8395], ["O", 0.6021, 0.925, 0.516], ["Ga", 0.2853, 0.6915, 0.6614], ["O", 0.4233, 0.1318, 0.696], ["Ga", 0.7118, 0.2567, 0.669], ["O", 0.7864, 0.0755, 0.588], ["O", 0.0606, 0.9556, 0.298], ["Ga", 0.2293, 0.4589, 0.7507], ["Al", 0.9448, 0.5414, 0.393], ["H", 0.2205, 0.2978, 0.2672], ["H", 0.5341, 0.9257, 0.2528], ["H", 0.8286, 0.6264, 0.2129], ["H", 0.3302, 0.6497, 0.2598], ["H", 0.6457, 0.166, 0.9123], ["H", 0.8572, 0.6821, 0.8886], ["H", 0.6247, 0.4064, 0.8925], ["H", 0.2701, 0.0009, 0.8992]]}, "definitions": "The barrier for holes is the channel's valence edge less the insulator's, and that for electrons is the insulator's conduction edge less the channel's. By our own rule, the glass's valence edge passes over one filled level for every 20 anions, which in oxides usually puts it 0.2 to 0.7 eV under the highest, and with nitrogen can put it further. Its conduction edge passes over up to as many empty levels that are spread over fewer than ten atoms.", "run_times": ["r²SCAN and HSE06 on the channel in our DFT code, 2 runs (3 to 12 atoms): 22 to 28 s each on 16 vCPUs (AMD EPYC, Intel Xeon).", "melt, quench and vibrations of the glass with PET-MAD, 6 runs (125 atoms): 2,563 to 3,198 s each on 4 vCPUs (AMD EPYC).", "r²SCAN relaxation of the glass in our DFT code, 6 runs (125 atoms): 83 to 258 s each on 16 vCPUs (AMD EPYC).", "levels of the glass in our DFT code, once with HSE06 and twice with dielectric-dependent PBE0, 6 runs (125 atoms): 264 to 330 s each on 16 vCPUs (AMD EPYC).", "melt and quench of the film with PET-MAD, 16 runs (147 atoms): 2,239 to 4,071 s each on 4 vCPUs (AMD EPYC).", "relaxation of the sheet on the film with PET-MAD and D3, 16 runs (183 atoms): 421 to 1,337 s each on 4 vCPUs (AMD EPYC).", "r²SCAN+rVV10 relaxation of the stack in our DFT code, 16 runs (183 atoms): 69 to 133 s each on 16 vCPUs (AMD EPYC, Intel Xeon)."]}